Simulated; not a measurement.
{"formula": "InCrTaO6", "space_group": "P4_2nm", "property": "band gap", "method": {"name": "HSE06, without phonons or spin–orbit coupling, but for the values that name the coupling", "program": "dft", "known_error": "In our tests on 44 magnetic insulators of 3d metals, HSE06 missed the measured gap, mostly an edge of absorption, by 0.7 eV on average, and was usually too wide."}, "notes": ["HSE06 can hold up moments and open a false gap in a compound that is really a metal, as many with one d electron or a mixed valence are.", "That is with the moments along c, and is only an estimate, since a magnet's band edges may be other states in the two methods.", "The remaining notes are on the crystal's structure and ground state.", "r²SCAN+U can choose the wrong magnetic order, or give one to a crystal that really has none."], "structure": {"cell": {"a": 4.678, "c": 9.289}, "sites": [["In", "2a", 0, 0, 0], ["Cr", "2a", 0, 0, 0.3316], ["Ta", "2a", 0, 0, 0.6641], ["O", "4c", 0.1827, 0.1827, 0.4965], ["O", "4c", 0.2031, 0.2031, 0.1817], ["O", "4c", 0.215, 0.215, 0.8196]], "relaxed_in": "r²SCAN+U (U = 1 eV on Cr)", "starting_structure": "a calculated one from the Alexandria database"}, "values": {"band_gap_eV": 1.82, "gap_type": "direct", "valence_top_at": "Γ", "conduction_bottom_at": "Γ", "least_direct_gap_eV": 1.82, "band_gap_with_spin_orbit_eV": 1.82, "sizes_of_the_largest_moments_within_atomic_spheres_μB": {"Cr": 1.74}}, "ground_state": {"method": "r²SCAN+U", "program": "dft", "energy_above_hull_meV_per_atom": 90, "band_gap_eV": 0.46, "band_gap_with_spin_orbit_eV": 0.46, "magnetic_order": "ferromagnetic"}, "notes_on_the_results": {"notes": ["Both edges belong to the majority spin.", "Spin–orbit coupling doesn't change the gap in r²SCAN+U on this structure, and so is taken not to change HSE06's."]}, "run_times": {"this_property": ["HSE06 single point with band energies (18 atoms, 75 k-points, bands at 5 k-points, spin-polarised): 52 s on 16 vCPUs (AMD EPYC)."]}}